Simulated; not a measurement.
{"formula": "Fe2SiO4", "space_group": "Pnma", "property": "the elastic constants, and the bulk, shear and Young's moduli", "method": {"name": "small strains, starting from the crystal as relaxed in r²SCAN+rVV10", "program": "our DFT code", "run_in": "r²SCAN+rVV10", "as_run": ["Our DFT code strained the relaxed crystal, in r²SCAN+rVV10."], "in_general": "The cell is strained slightly along each independent direction, its atoms are relaxed, and the elastic constants are read from the stresses, in the ground state's own method and magnetic order. The moduli are Hill's means for a dense polycrystal at 0 K. They say how a perfect crystal gives at first, and nothing of when it yields or breaks. Our DFT code, VASP or ABINIT gives the forces and stresses, and our own scripts fit the constants to them. Outside our DFT code they also relax the atoms, and they correct VASP's stress for its cutoff."}, "notes": ["Our DFT code strained the relaxed crystal, in r²SCAN+rVV10."], "structure": {"cell": {"a": 10.335, "b": 6.041, "c": 4.813}, "sites": [["Fe", "4a", 0, 0, 0], ["Fe", "4c", 0.2205, 0.25, 0.4848], ["Si", "4c", 0.402, 0.25, 0.9325], ["O", "4c", 0.0477, 0.25, 0.7082], ["O", "4c", 0.4098, 0.25, 0.2702], ["O", "8d", 0.1676, 0.5344, 0.2916]], "relaxed_in": "r²SCAN+rVV10", "starting_structure": "a measured one from the Crystallography Open Database"}, "values": {"bulk_modulus_in_GPa": 145, "shear_modulus_in_GPa": 49, "Young's_modulus_in_GPa": 132}, "notes_on_the_results": {"notes": ["Elastic constants in GPa (atoms relaxed under strains of about 1%, x along a and y in the plane of a and b, averaged over magnetic domains): C₁₁ = 168, C₁₂ = 98.5, C₁₃ = 114, C₂₂ = 246, C₂₃ = 115, C₃₃ = 273, C₄₄ = 44.1, C₅₅ = 58.6, C₆₆ = 32.9.", "A polycrystal, by Hill's mean: bulk modulus 145 GPa, shear modulus 49.1 GPa, Young's modulus 132 GPa, Poisson's ratio 0.35."]}, "run_times": {"this_calculation": ["Our DFT code, r²SCAN+rVV10 relaxation in a fixed cell for the elastic constants, 9 runs (28 atoms, 400 k-points, spin-polarised): from 3.9 min (1 step) to 45 min (8 steps) on 16 vCPUs, summing to 3.0 h.", "Our DFT code, r²SCAN+rVV10 relaxation in a fixed cell for the elastic constants, with its SCF unconverged (28 atoms, 400 k-points, spin-polarised): 6.2 min on 16 vCPUs (AMD EPYC).", "Together these used 50 vCPU-hours."]}}